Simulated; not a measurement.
{"formula": "HfV2", "space_group": "I4_1/amd", "property": "the elastic constants, and the bulk, shear and Young's moduli, in a hybrid", "method": {"name": "small strains in a hybrid, starting from the crystal as relaxed in HSEsol", "program": "dft", "run_in": "HSEsol", "in_general": "The crystal is strained slightly along each independent direction, in the hybrid that relaxed it and its own magnetic order. Each cell's atoms are relaxed on a coarse k-mesh, and r²SCAN's change of stress on a fine one corrects for that, except in a magnetic or correlated insulator, or where a strain nearly closes r²SCAN's gap. The moduli are Hill's means at 0 K. The DFT code relaxes the crystal and each strained cell's atoms, and gives the stresses. Our own scripts combine them and fit the constants."}, "caution": "Some of these results are doubtful; see the notes after them.", "values": {"bulk_modulus_in_GPa": 131, "shear_modulus_in_GPa": 63, "Young's_modulus_in_GPa": 163}, "structure": {"origin_choice": 2, "cell": {"a": 5.536, "c": 6.57}, "sites": [["Hf", "4a", 0, 0.75, 0.125], ["V", "8d", 0, 0, 0.5]], "relaxed_in": "HSEsol", "starting_structure": "a measured one from the Crystallography Open Database"}, "notes_on_the_results": {"notes": ["The DFT code strained the relaxed crystal in HSEsol. Its largest moment is 1.58 μB. Its stresses are corrected for a coarse k-mesh by runs of r²SCAN. r²SCAN has next to no gap there, so that correction is rough. HSE06 is poor for d metals. In a magnetic alloy or element, HSEsol has several states of the d orbitals, and one of lower symmetry may lie below this one. In our tests in HSE06 one did in four of eight such metals, by 0.04 to 0.21 eV per atom.", "Elastic constants in GPa (atoms relaxed under strains of about 2%, x along a and y in the plane of a and b): C₁₁ = 214, C₁₂ = 72.2, C₁₃ = 95.8, C₃₃ = 233, C₄₄ = 52.5, C₆₆ = 83.9.", "A polycrystal, by Hill's mean: bulk modulus 131 GPa, shear modulus 63.1 GPa, Young's modulus 163 GPa, Poisson's ratio 0.29.", "The constants are rough, as the moments change abruptly under strain.", "With 32 k-points on the coarse mesh in place of 27, the bulk and shear moduli are 129 and 62.4 GPa, and single strains' stiffnesses move by up to 6%.", "Held at the hybrid's lattice and not its own, and with its atoms relaxed, r²SCAN gives a bulk modulus of 125 GPa and a shear modulus of 48.2 GPa."], "on_the_method": {"caveats": ["The DFT code strained the relaxed crystal in HSEsol. Its largest moment is 1.58 μB. Its stresses are corrected for a coarse k-mesh by runs of r²SCAN.", "The constants are rough, as the moments change abruptly under strain.", "With 32 k-points on the coarse mesh in place of 27, the bulk and shear moduli are 129 and 62.4 GPa, and single strains' stiffnesses move by up to 6%.", "r²SCAN has next to no gap there, so that correction is rough. HSE06 is poor for d metals. In a magnetic alloy or element, HSEsol has several states of the d orbitals, and one of lower symmetry may lie below this one. In our tests in HSE06 one did in four of eight such metals, by 0.04 to 0.21 eV per atom."]}}, "run_times": {"this_calculation": ["r²SCAN relaxation in a fixed cell for the elastic constants, 5 runs (12 atoms, 1,089 k-points, spin-polarised): from 7.6 min (4 steps) to 20 min (5 steps) on 16 vCPUs, summing to 63 min.", "HSEsol relaxation in a fixed cell for the elastic constants, 5 runs (12 atoms, 3×3×3 k-mesh, spin-polarised): from 6.3 min (2 steps) to 17 min (5 steps) on 16 vCPUs, summing to 59 min.", "r²SCAN single point for the elastic constants, 9 runs (12 atoms, spin-polarised): from 16 s (3×3×3 k-mesh) to 36 s (32 k-points) on 4 vCPUs (AMD EPYC), summing to 3.8 min.", "r²SCAN single point for the elastic constants, 5 runs (12 atoms, 1,089 k-points, spin-polarised): 72 s to 5.5 min each on 16 vCPUs, summing to 12 min.", "HSEsol single point for the elastic constants, 4 runs (12 atoms, 32 k-points, spin-polarised): 9.9 to 13 min each on 16 vCPUs, summing to 47 min.", "Together these used 48 vCPU-hours."]}}